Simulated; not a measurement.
{"formula": "SrSO3", "space_group": "Pnma", "property": "spin–orbit splittings at the band edges", "method": {"name": "r²SCAN with spin–orbit coupling", "program": "our DFT code", "known_error": "In our tests on 11 semiconductors with no atom heavier than tellurium, r²SCAN's split-off energies were typically 5% under the measured ones (in Carrier and Wei, arXiv:cond-mat/0403409), while its gaps are usually too narrow, and its spin splittings have had only one test against measurement (Sakano et al., arXiv:1205.3005)."}, "notes": ["The bands, and so the gap, were made self-consistent with spin–orbit coupling, with no atom moved.", "The crystal has an inversion, which with time reversal keeps every level twofold, so no band's spins are split.", "Coordinates of k are in the reciprocal axes of the conventional cell.", "The remaining notes are on the crystal's structure and ground state.", "The gap in r²SCAN is typically 20 to 30% too narrow, by our tests."], "caution": "The crystal's structure or ground state is in some doubt; see the notes after the results.", "values": {"r²SCAN_gap_without_the_coupling_eV": 5.2, "r²SCAN_gap_with_the_coupling_eV": 5.2, "valence_top_at": "zone-boundary point k = (0, 0.5, 0.5)", "conduction_bottom_at": "near k = (0, 0.33, 0.48)", "valence_spin_splitting_meV": 0, "valence_spin_splitting_coefficient_α_eV_Å": 0, "conduction_spin_splitting_meV": 0, "conduction_spin_splitting_coefficient_α_eV_Å": 0}, "structure": {"cell": {"a": 12.094, "b": 5.272, "c": 4.437}, "sites": [["Sr", "4c", 0.1388, 0.25, 0.0525], ["S", "4c", 0.4143, 0.25, 0.0083], ["O", "4c", 0.4377, 0.25, 0.6676], ["O", "8d", 0.1621, 0.5212, 0.5554]], "relaxed_in": "r²SCAN", "starting_structure": "a guess, made by putting other elements into another crystal's structure, and relaxing or resizing it with learned potentials"}, "ground_state": {"method": "r²SCAN", "program": "our DFT code", "energy_above_hull_meV_per_atom": 71, "magnetic_order": "none"}, "notes_on_the_results": {"notes": ["Without the coupling, neither edge is a threefold level that lies clear of the other bands, so no split-off energy is given.", "The remaining notes are on the crystal's structure and ground state.", "Only estimates put some other structures of this formula higher, so one may still be lower. They rest partly on a stored DFT result in ABINIT's r²SCAN, shifted by a fit to the scale of our DFT code's r²SCAN, and partly on a structure that a learned potential relaxed, and DFT didn't."]}, "run_times": {"this_property": ["Our DFT code, r²SCAN+SOC single point with band energies (20 atoms, 40 k-points, with a search for the band edges over many further k-points): 16 s on 16 vCPUs (AMD EPYC)."]}}